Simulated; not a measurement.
{"material": "perovskite BaTiO₃, as a (111) film at 0% biaxial strain", "wanted": "its permittivity, soft modes and gap, as a capacitor's dielectric", "series": ["perovskite ATiO₃, as a (111) film at 0% biaxial strain: A changes", "perovskite BaTiO₃, as a (hkl) film at 0% biaxial strain: the film's plane changes", "perovskite BaTiO₃, as a (111) film under biaxial strain: the strain changes", "perovskite BaMO₃, as a (111) film at 0% biaxial strain: M changes"], "method": "Plane-wave PAW DFT in VASP 6.6.1 (a patched build, r10), at 0 K and without spin, in a neutral periodic cell, Ba₄Ti₄O₁₂. It has a cutoff of 600 eV, mostly the GW potentials, a correction for Pulay stress, and 16 k-points, moved a quarter of a step off Γ. The learned potential PET-MAD searched for distortions from 33 shaken starts, and PBEsol relaxed its lowest 3 minima and went on from the lowest. Each functional relaxed the atoms and the lattice itself, and went on downhill wherever a vibration at Γ was unstable, alone or with a strain, whose stiffness was taken from the learned potential. So only distortions with this cell's period were tried. PBEsol then relaxed the cell again from the forms into which a field of 1 MV/cm, in any functional, had switched it while storing under a quarter of its work. The forms that the field gave in the LDA were also relaxed in their own functional. None ended in another form of this phase that was clearly lower. The film is a bulk cell with no surfaces, which can stretch and shear out of its plane. Its strain is counted from the stress-free cell's lattice in the same functional, made cubic at its own volume, and is positive in tension. Force constants are by central differences: along all 57 directions in PBEsol, and along the soft and polar ones (8 in r²SCAN+rVV10 and 8 in the LDA) in the others, with PBEsol's between the rest. Optical permittivities and Born charges are by perturbation theory, which VASP doesn't have for meta-GGAs. So each permittivity that is labelled r²SCAN+rVV10 has that functional's structure and forces, but PBEsol's optical part and Born charges on that structure. For fields of 1 MV/cm, the atoms are relaxed at fixed strain under the field's forces on their zero-field Born charges, with the symmetry that the field leaves. Gaps are on a finer mesh through Γ. A hybrid's is for the r²SCAN+rVV10 structure, as PBEsol's gap there plus the hybrid's change from it on a coarse mesh. The dielectric-dependent hybrid is PBE0 with its share of exact exchange set to 1 over PBEsol's mean optical permittivity there.", "definitions": "Permittivities are relative and at fixed strain, for one domain with classical ions at 0 K, and have no part from moving walls, hopping defects or carriers. a, b and c are the conventional axes of the ideal perovskite structure, as this cell deforms them. Where it shears them, values along a, b and c are along the three perpendicular directions that lie nearest to them. A mean is a third of the trace. A numerical range is for every force constant being 0.1 eV/Å² stiffer or softer, and a permittivity is given as over a value where a direction that carries a dipole is too flat to resolve. The permittivity between two fields is the change in electric displacement over the change in field, each applied to the relaxed cell. An axis's soft mode is the lowest transverse vibration that gives at least a tenth of the ions' permittivity along it, or else the one that gives most. Where several give about a tenth, a slight change in the forces can change which that is. Even with no strain, a film's plane can split equal vibrations, and so their share. Vibrations within 5 per cm of each other count as one. A negative frequency is an imaginary one. A polar distortion is one that allows a polarisation which the ions on their ideal sites wouldn't, and may be only a dopant's off-centring. Shifts are from the nearest ideal sites, less the anions' mean shift. Their polarisation has no part from the electrons, and includes that of the atoms that move around a dopant or vacancy, which isn't ferroelectricity. Space groups hold within 0.012 Å, and coordinations are Hoppe's effective ones. A cell's framework is the bonds of the cations on Ti's sites, up to 1.3 times each one's mean length. The cell counts as its phase while it keeps most of the ideal framework's bonds, gains few others, and keeps roughly its shape, so it may be tilted, distorted, or rebuilt around a dopant.", "known_errors": ["Against measurements, where the first method is judged by marks that were set beforehand. In these checks alone, a cell with any polar distortion counts as having a 1/ε of 0, since none of the measured crystals is ferroelectric.", "1/ε of titanates and KTaO₃ at room temperature, in r²SCAN+rVV10, PBEsol and the LDA: 5 values are off by a mean 46%, 61% and 32%, or with signs −43%, −61% and −12% (mark 20%). That misses. Scored again afterwards, with each polar cell's own permittivity: 5 values are off by a mean 36%, 42% and 32%, or with signs −33%, −41% and −12%.", "1/ε of rutile, titanates and BaZrO₃ under 50 K, in r²SCAN+rVV10, PBEsol and the LDA: 6 values are off by a mean 32%, 49% and 31%, or with signs −27%, −49% and −2.7% (mark 20%). That misses.", "1/ε between undoped oxides or their axes, in r²SCAN+rVV10, PBEsol and the LDA: 20 changes are off by 23%, 24% and 26% of their mean size (mark 50%); the sign is right in 20, 20 and 20 of 20 (mark 80%). That passes. Scored again afterwards, with each polar cell's own permittivity: 20 changes are off by 24%, 26% and 26% of their mean size; the sign is right in 20, 19 and 20 of 20.", "Whether a crystal, alloy or strained film is ferroelectric when cold, in r²SCAN+rVV10, PBEsol and the LDA: it's right in 17, 15 and 17 of 19 (mark 80%). That passes.", "Anatase's soft mode under strain, with no measurement on strained rutile, in r²SCAN+rVV10, PBEsol and the LDA: 3 changes are off by 113%, 121% and 62% of their mean size (mark 50%); the sign is right in 3, 3 and 3 of 3 (mark 100%). That misses.", "SrTiO₃'s permittivity between ±1 MV/cm at room temperature, from a fit that is probably extrapolated, and which of two directions in rutile a field lowers more, in r²SCAN+rVV10, PBEsol and the LDA: 1 value is off by 39%, 54% and 17%, or with signs 39%, 54% and 17% (mark 30%); the sign is right in 1, 1 and 1 of 1 (mark 100%). That misses.", "Undoped oxides' soft modes at room temperature, in r²SCAN+rVV10, PBEsol and the LDA: 11 values are off by a mean 17%, 27% and 15%, or with signs −14%, −27% and −9% (mark 15%). That misses.", "Lattice constants from rutile to RuO₂, IrO₂ and SnO₂, in r²SCAN+rVV10, PBEsol and the LDA: 6 changes are off by 10%, 17% and 16% of their mean size (mark 20%); the sign is right in 6, 6 and 6 of 6 (mark 100%). That passes.", "Undoped oxides' lattice constants at room temperature, in r²SCAN+rVV10, PBEsol and the LDA: 12 values are off by a mean 0.2%, 0.3% and 1.2%, or with signs −0.2%, −0.3% and −1.2% (mark 0.5%). That passes.", "Undoped oxides' optical permittivity, which for the first method is PBEsol's on its structure, in r²SCAN+rVV10, PBEsol and the LDA: 7 values are off by a mean 15%, 16% and 15%, or with signs 15%, 16% and 15% (mark 10%). That misses.", "Undoped oxides' gaps, mostly optical ones, in HSE06, the dielectric-dependent hybrid, r²SCAN+rVV10, PBEsol and the LDA: 18 values are off by a mean 8%, 6%, 29%, 42% and 40%, or with signs −2.6%, 3.0%, −29%, −42% and −40% (mark 10%); 11 changes are off by 38%, 20%, 38%, 48% and 43% of their mean size (mark 50%); the sign is right in 10, 11, 10, 9 and 10 of 11 (mark 80%). That passes.", "A ferroelectric cell's permittivity is that of one frozen domain. So a dopant or strain that makes it more polar can lower it here, and yet raise it at room temperature, by bringing the Curie point nearer. No such permittivity has a check against measurements.", "A finer k-mesh moved a soft mode's force constant by up to 0.1 eV/Å² in rutile, anatase and SrTiO₃, which is about 3% of a permittivity of 100, and 30% of one of 1,000. Equivalent axes can differ by as much. Four cases were repeated whole on finer meshes, which moved their gaps by under 1%.", "In the first 63 repeats in Quantum ESPRESSO, with other potentials, PBEsol's 1/ε differed by a median 3%. Soft crystals differed more: KTaO₃'s permittivity was about 330 here and 2,500 there, and BaO's 109 and 75.", "The learned potential slightly favours polar forms. Of the first 135 cells that were searched again from another seed, two ended lower, by 1 and 4 meV per formula unit. "], "doubts": ["Some of these results are doubtful; see the notes after them."], "static_permittivity_normal_to_the_film": {"r²SCAN+rVV10": 58.7, "PBEsol": 66.7, "LDA": 105}, "static_permittivity_along_a_b_c": {"r²SCAN+rVV10": [59.6, 46.0, 46.0], "PBEsol": [67.5, 52.9, 52.9], "LDA": [103, 85.5, 85.5]}, "mean_static_permittivity": {"r²SCAN+rVV10": 50.5, "PBEsol": 57.8, "LDA": 91.3}, "principal_static_permittivities": {"r²SCAN+rVV10": [29.2, 55.4, 67.1], "PBEsol": [34.4, 63.1, 75.8], "LDA": [53.9, 102, 117]}, "optical_permittivity_along_a_b_c": {"PBEsol on the r²SCAN+rVV10 structure": [6.0, 5.91, 5.91], "PBEsol": [6.06, 5.99, 5.99], "LDA": [6.31, 6.27, 6.27]}, "normal to the film": {"static_permittivity's_numerical_range": {"r²SCAN+rVV10": [57.5, 60.0], "PBEsol": [65.1, 68.4], "LDA": [101, 109]}, "permittivity_between_fields_of_±1_MV_per_cm": {"r²SCAN+rVV10": 62.2, "PBEsol": 73.4, "LDA": 202}, "polarisation_gained_in_each_field_uC_per_cm2": {"r²SCAN+rVV10": [4.98, 5.85], "PBEsol": [5.71, 7.1], "LDA": [11.56, 24.11]}, "energy_stored_in_each_field_J_per_cm3": {"r²SCAN+rVV10": [2.48, 3.09], "PBEsol": [2.85, 3.9], "LDA": [6.66, 2.73]}}, "soft_mode_along_a_b_c_per_cm": {"r²SCAN+rVV10": [176, 176, 176], "PBEsol": [164, 164, 164], "LDA": [152, 152, 152]}, "its_share_of_the_ions'_permittivity": {"r²SCAN+rVV10": [0.26, 0.24, 0.24], "PBEsol": [0.31, 0.29, 0.29], "LDA": [0.87, 0.15, 0.15]}, "the_cell's_lowest_and_highest_optical_vibration_per_cm": {"PBEsol": [101, 768]}, "gap_eV": {"r²SCAN+rVV10": 2.72, "PBEsol": 2.29, "LDA": 2.12, "HSE06": 3.83, "dielectric-dependent hybrid": 3.84}, "dielectric-dependent_hybrid's_share_of_exact_exchange": 0.168, "space_group": {"r²SCAN+rVV10": "Cm, with a polar distortion", "PBEsol": "Cm, with a polar distortion", "LDA": "R3m, with a polar distortion"}, "a_b_c_A": {"r²SCAN+rVV10": [3.993, 4.011, 4.011], "PBEsol": [3.98, 3.994, 3.994], "LDA": [3.943, 3.95, 3.95]}, "angles_deg": {"r²SCAN+rVV10": [89.9, 90.1, 90.1], "PBEsol": [89.9, 90.1, 90.1], "LDA": [89.9, 90.0, 90.0]}, "volume_per_formula_unit_A3": {"r²SCAN+rVV10": 64.23, "PBEsol": 63.5, "LDA": 61.52}, "mean_polar_shift_of_Ti_along_a_b_c_A": {"r²SCAN+rVV10": [0.094, -0.112, -0.112], "PBEsol": [0.091, -0.106, -0.106], "LDA": [0.071, -0.079, -0.079]}, "polarisation_of_the_ions'_shifts_by_formal_charges_uC_per_cm2": {"r²SCAN+rVV10": 23.2, "PBEsol": 22.6, "LDA": 17.6}, "mean_angle_at_the_anions_that_join_octahedra_deg": {"r²SCAN+rVV10": 172.3, "PBEsol": 172.5, "LDA": 174.2}, "as_a_film": {"normal_along_a_b_c": [0.58, 0.58, 0.58], "mean_stress_in_the_plane_GPa": {"r²SCAN+rVV10": -0.1, "PBEsol": -0.1, "LDA": 0.0}, "energy_over_the_stress-free_cell_meV_per_formula_unit": {"r²SCAN+rVV10": 0.1, "PBEsol": 0.1, "LDA": 0.0}}, "what_explains_them_in_r²SCAN+rVV10": {"by_element": {"Ba": {"mean_bond_A": 2.829, "shortest_bond_A": 2.77, "coordination": 11.9, "largest_shift_A": 0.1, "mean_PBEsol_born_charge_along_a_b_c_e": [2.78, 2.8, 2.8]}, "Ti": {"mean_bond_A": 1.953, "shortest_bond_A": 1.875, "coordination": 5.2, "largest_shift_A": 0.18, "mean_PBEsol_born_charge_along_a_b_c_e": [6.33, 6.15, 6.15]}, "O": {"largest_shift_A": 0.03, "mean_PBEsol_born_charge_along_a_b_c_e": [-3.04, -2.98, -2.98]}}, "framework's_bonds": {"ideal": 24, "lost": 0, "new": 0}, "valence_edge": {"over_the_mean_potential_at_the_oxygen_cores_eV": 122.05, "elements'_shares": {"O": 0.99}}, "conduction_edge": {"over_the_mean_potential_at_the_oxygen_cores_eV": 124.76, "elements'_shares": {"Ti": 0.9, "O": 0.09}}}, "changes": {"from": "perovskite BaTiO₃, stress-free", "1000 over the mean static permittivity": {"r²SCAN+rVV10": -0.7, "PBEsol": -0.6, "LDA": -0.2, "methods_agree_on_the_sign": "too close to tell"}, "the gap, in eV": {"r²SCAN+rVV10": -0.03, "PBEsol": -0.03, "LDA": -0.01, "HSE06": -0.04, "dielectric-dependent hybrid": -0.04, "methods_agree_on_the_sign": "too close to tell"}}, "r²SCAN+rVV10_structure": {"cell_A": [[3.981, 4.015, 0.01], [4.006, -4.006, 0.0], [0.025, -0.01, -8.021]], "fractional_positions": {"Ba": "0.9994 0.0058 0.5032; 0.9994 0.0058 0.0032; 0.4994 0.5058 0.5032; 0.4994 0.5058 0.0032", "Ti": "0.9986 0.5178 0.7596; 0.9986 0.5178 0.2596; 0.4986 0.0178 0.7596; 0.4986 0.0178 0.2596", "O": "0.0003 0.4949 0.4929; 0.0003 0.4949 0.9929; 0.2547 0.2405 0.7473; 0.5003 0.9949 0.4929; 0.2547 0.2405 0.2473; 0.5003 0.9949 0.9929; 0.2470 0.7411 0.7470; 0.2470 0.7411 0.2470; 0.7470 0.2411 0.7470; 0.7547 0.7405 0.7473; 0.7470 0.2411 0.2470; 0.7547 0.7405 0.2473"}}, "notes_on_the_results": {"doubts": ["The functionals end in different space groups, which adds to their differences.", "In the LDA a field of 1 MV/cm seems to switch the cell to another polarisation or form, so the permittivity between the fields includes that jump, and may not be reversible.", "In r²SCAN+rVV10, PBEsol and the LDA the cell is polar, so its permittivity may be a frozen ferroelectric's, and far from that at room temperature."]}, "run_times": ["a search with the learned potential PET-MAD, 2 runs (20 atoms): 74 to 81 s each on 16 vCPUs (AMD EPYC).", "PBEsol relaxation in VASP, 9 runs (20 atoms): 137 to 396 s each on 16 vCPUs (AMD EPYC, Intel Xeon).", "PBEsol forces on displaced atoms in VASP, 4 runs (20 atoms): 767 to 1,370 s each on 16 vCPUs (AMD EPYC, Intel Xeon).", "r²SCAN+rVV10 relaxation in VASP, 2 runs (20 atoms): 566 to 628 s each on 16 vCPUs (AMD EPYC).", "PBEsol permittivity and Born charges by perturbation theory in VASP, 3 runs (20 atoms): 753 to 1,120 s each on 16 vCPUs (AMD EPYC, Intel Xeon).", "r²SCAN+rVV10 forces on displaced atoms in VASP, 5 runs (20 atoms): 716 to 991 s each on 16 vCPUs (AMD EPYC).", "r²SCAN+rVV10 relaxation under constant forces in VASP, 2 runs (20 atoms): 907 to 944 s each on 16 vCPUs (AMD EPYC).", "PBEsol relaxation under constant forces in VASP, 2 runs (20 atoms): 264 to 293 s each on 16 vCPUs (AMD EPYC).", "LDA relaxation in VASP, 3 runs (20 atoms): 174 to 543 s each on 16 vCPUs (AMD EPYC, Intel Xeon).", "LDA forces on displaced atoms in VASP, 2 runs (20 atoms): 547 to 669 s each on 16 vCPUs (AMD EPYC).", "LDA permittivity and Born charges by perturbation theory in VASP (20 atoms): 843 s on 16 vCPUs (AMD EPYC).", "LDA relaxation under constant forces in VASP, 2 runs (20 atoms): 285 to 922 s each on 16 vCPUs (AMD EPYC, Intel Xeon).", "r²SCAN+rVV10 levels on a fine mesh in VASP (20 atoms): 303 s on 16 vCPUs (AMD EPYC).", "PBEsol levels on a fine mesh in VASP, 3 runs (20 atoms): 183 to 291 s each on 16 vCPUs (AMD EPYC).", "LDA levels on a fine mesh in VASP (20 atoms): 153 s on 16 vCPUs (Intel Xeon).", "HSE06 single point in VASP, 2 runs (20 atoms): 338 to 410 s each on 32 vCPUs (AMD EPYC).", "dielectric-dependent hybrid single point in VASP (20 atoms): 275 s on 32 vCPUs (Intel Xeon)."]}